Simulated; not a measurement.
{"formula": "La6ZnGa", "space_group": "I4/mmm", "property": "magnetic ground state among collinear orders", "method": {"name": "r²SCAN", "program": "dft", "known_error": "On metals with no moment on V to Ni or in an f shell in our tests, it told rightly whether a magnet has a net moment or is an antiferromagnet in 4 of 7, gave moments to 7 of 18 that have no magnetic order, and made weak magnets' moments several times too large. Its competing phases and elements may have used any of our builds. Put on one zero, their energies agreed within 0.13 meV per atom in nine of ten, but about one magnetic run in fifty ended in another state."}, "notes": ["The moments are spins alone, and a site's is that within a sphere whose radius is about 0.4 of its atom's shortest bond.", "A label such as La2 counts that element's sites, in the structure's order.", "r²SCAN can give a metal moments that are too large, or that the real one lacks, and can choose the wrong order."], "caution": "Some of these results are doubtful; see the notes after them.", "values": {"magnetic_order": "antiferromagnetic", "kind_of_order_is_decided_in_this_method": true, "net_moment_μB_per_formula_unit": 0.0, "site_moments_μB": {"La2": [0.28, -0.28], "Zn": [0.08, -0.08], "Ga": [0.07, -0.07]}, "list_of_orders": [{"order": "the ground state's order (spins opposed in none of the La2–La2 pairs at 3.50 Å and all at 5.05 Å)", "energy_meV_per_magnetic_atom": -45}, {"order": "spins opposed in all of the La2–La2 pairs at 3.50 Å and all at 5.05 Å", "energy_meV_per_magnetic_atom": -26}, {"order": "no moments", "energy_meV_per_magnetic_atom": 0}]}, "structure": {"cell": {"a": 5.456, "c": 17.526}, "sites": [["La", "4e", 0, 0, 0.2513], ["La", "8g", 0, 0.5, 0.0998], ["Zn", "2a", 0, 0, 0], ["Ga", "2b", 0, 0, 0.5]], "relaxed_in": "r²SCAN", "starting_structure": "a calculated one from the Alexandria database"}, "ground_state": {"method": "r²SCAN", "program": "dft", "energy_above_hull_meV_per_atom": 11}, "notes_on_the_results": {"notes": ["By their coarse meshes of k-points, the list's energies can be several meV off.", "Spins are parallel out to 5.21 Å, and opposed in all of the La2–La2 pairs at 5.26 Å and in none at 5.46 Å. The spins form (001) layers 3.5 to 5.3 Å apart, two up and two down.", "This is the lowest state found from nine collinear starts. The list's distances and energies, per magnetic atom, are from rougher runs with fewer k-points, on the structure relaxed from parallel spins. With the two compared states relaxed and with the full k-points, this state lies 72 meV per magnetic atom below the state without moments. The atoms that count as magnetic here are 2/3 of the La."]}}